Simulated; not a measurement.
{"formula": "ScCu2Si2", "space_group": "I4/mmm", "property": "surface energy and work function", "of": {"face": "(1 0 1)", "termination": "half a plane of Sc, with Cu at 0.89 Å beneath it as cut"}, "method": {"name": "r²SCAN on a slab", "program": "dft", "known_error": "In our r²SCAN tests, work functions were 0.2 eV too low on average and up to 0.7 (37 faces of 16 crystals), and five elements' mean surface energies within 21% of measurement; compounds' are untested."}, "notes": ["The surface stress is rough: in our test on one face of a metal, it went from 0.8 to 1.9 N/m with the mesh and the thickness.", "The cut leaves half of one plane on each side, and a face that ends in a whole plane can have very different values.", "The cut breaks 19.6 Sc–Cu (3.14 Å), 19.6 Sc–Si (2.92 Å), 9.8 Cu–Cu (2.69 Å) and 9.8 Cu–Si (2.34 Å) bonds per nm², for the two new faces together.", "The slab is bare and stoichiometric. A learned potential (PET-OMat) chose its cut and starting positions, from which r²SCAN relaxed it. A reconstruction may have been missed, and no other thickness was tried."], "structure": {"cell": {"a": 3.803, "c": 10.018}, "sites": [["Sc", "2a", 0, 0, 0], ["Cu", "4d", 0, 0.5, 0.25], ["Si", "4e", 0, 0, 0.3864]], "relaxed_in": "r²SCAN", "starting_structure": "a calculated one from the Materials Project", "slab": {"atoms": 40, "thickness_A": 14.2, "surface_cell": {"a": 3.8, "b": 10.72, "gamma": 90.0}}}, "values": {"surface_energy_J_per_m2": 1.67, "work_function_eV": 3.55, "tensile_surface_stress_averaged_over_directions_N_per_m": 0.4, "outer_atoms_move_out_from_slab_middle_A": {"Sc": -0.41}}, "ground_state": {"method": "r²SCAN", "program": "dft", "energy_above_hull_meV_per_atom": 0, "magnetic_order": "none"}, "notes_on_the_results": {"notes": ["Another cut of this face gives 1.76 J/m², as the mean of its two sides."]}, "run_times": {"this_property": ["The learned potential PET-OMat, first guess at the structure, which DFT may not use (5 atoms): 8 s on 4 vCPUs (AMD EPYC).", "The learned potential PET-OMat, screening and relaxations of candidate slabs, 3 runs (at most 112 atoms): from 29 s (1 face) to 2.9 min (12 faces) on 16 vCPUs, summing to 4.0 min.", "r²SCAN relaxation in a fixed cell, 5 runs (cell with vacuum): from 11 s (15 atoms, 100 k-points, 4 steps) to 65 s (40 atoms, 40 k-points, 5 steps) on 16 vCPUs (AMD EPYC), summing to 3.2 min.", "r²SCAN single point, 6 runs: from 27 s (10 atoms, 1,710 k-points) to 57 s (20 atoms, 225 k-points, cell with vacuum) on 16 vCPUs (AMD EPYC), summing to 4.4 min.", "r²SCAN single point, 4 runs: from 31 s (15 atoms, 225 k-points, cell with vacuum) to 90 s (5 atoms, 2,730 k-points) on 4 vCPUs (AMD EPYC), summing to 4.1 min.", "Together these used 3.4 vCPU-hours.", "These runs were for 5 cuts of its faces together."]}}